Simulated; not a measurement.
{"formula": "Sc4Rh3Al", "space_group": "P4/mmm", "property": "plasma frequency and Fermi velocity", "method": {"name": "r²SCAN", "program": "The DFT code and BoltzTraP2 26.3.1", "known_error": "In our tests on 28 metals, its plasma frequencies missed the measured ones by 13% in the median and were mostly too high, most of all in the magnets Fe and FeSn, at 1.7 and 2.6 times the measured."}, "notes": ["BoltzTraP2 interpolated the bands from 913 irreducible k-points. The sums over the Fermi surface are at 300 K, without spin–orbit coupling. The plasma frequency is Drude's, unscreened. All electrons are taken to have one mean free path λ, which isn't calculated. Correlations that make electrons heavier are left out."], "structure": {"cell": {"a": 4.567, "c": 6.622}, "sites": [["Sc", "4i", 0, 0.5, 0.2409], ["Rh", "1a", 0, 0, 0], ["Rh", "1b", 0, 0, 0.5], ["Rh", "1c", 0.5, 0.5, 0], ["Al", "1d", 0.5, 0.5, 0.5]], "relaxed_in": "r²SCAN", "starting_structure": "a calculated one from the Alexandria database"}, "values": {"plasma_frequency_eV": 4.19, "rms_fermi_velocity_1e5_m_per_s": 4.9, "resistivity_times_mean_free_path_1e-16_ohm_m2": 14.4, "lowest_plasma_frequency_eV": 3.92, "highest_plasma_frequency_eV": 4.68, "resistivity_times_mean_free_path_along_best_axis_1e-16_ohm_m2": 12.0, "resistivity_times_mean_free_path_along_worst_axis_1e-16_ohm_m2": 16.0}, "ground_state": {"method": "r²SCAN", "program": "dft", "energy_above_hull_meV_per_atom": 58, "magnetic_order": "none"}, "notes_on_the_results": {"notes": ["The plasma frequency is 3.92 eV in the ab plane and 4.68 along c, with a root mean square of 4.19. On their own k-mesh, these sums have 0.48 states per eV and atom at the Fermi level.", "The resistivity times λ is 16.0 × 10⁻¹⁶ Ω m² in the ab plane and 12.0 along c, with a harmonic mean of 14.4."]}, "run_times": {"this_property": ["r²SCAN single point with band energies, 2 runs (8 atoms, 288 k-points): 14 s (bands at 60 k-points) and 16 s (bands at 144 k-points) on 4 vCPUs (AMD EPYC).", "r²SCAN single point with band energies, 5 runs (8 atoms, 288 k-points): from 9 s (bands at 356 k-points) to 11 s (bands at 913 k-points) on 16 vCPUs (AMD EPYC), summing to 50 s.", "BoltzTraP2, band interpolation and Boltzmann transport, 4 runs (8 atoms, 6 bands): from 4 s (60 irreducible k-points) to 10 s (913 irreducible k-points) on 4 vCPUs (AMD EPYC), summing to 26 s.", "Together these used 17 vCPU-minutes."]}}